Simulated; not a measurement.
{"formula": "Hf4Co7Si6", "space_group": "Im-3m", "property": "relaxed structure and formation energy", "method": {"name": "r²SCAN", "program": "dft", "known_error": "On magnetic metals in our tests, it missed measured formation enthalpies by 0.08 eV per atom and volumes by 2% on average. Its competing phases and elements may have used any of our builds. Put on one zero, their energies agreed within 0.13 meV per atom in nine of ten, but about one magnetic run in fifty ended in another state."}, "notes": ["A learned potential took the relaxation's first steps, and DFT finished it. No distortion of lower symmetry was looked for, except any that an order of spins or orbitals brings, so the crystal may be unstable against one.", "The values with spin–orbit coupling rest on a further run, with no atom moved and the spins started along c. All the others leave it out.", "The hull is built from a list of measured and predicted phases of these elements, in the same method. Most of those were relaxed by a learned potential and then loosely by DFT, which in a few left the potential's cell as it was.", "In our tests the cohesive energies of 22 transition metals missed by 0.4 eV per atom on average, and a compound carries its elements' errors in proportion.", "The states at the Fermi level are averaged over about 0.1 eV.", "A label such as Co1 counts that element's sites, in the structure's order.", "The formation energy is relative to hcp Hf, ferromagnetic fcc Co (lower in r²SCAN than its usual form) and diamond Si.", "Our list of phases has no other structure of this formula, so none was compared.", "r²SCAN puts the magnetic metals Cr, Fe and Co too low in energy beside many of their compounds, so one that has been made can seem unstable, most of all where that element is among its competing phases. In our tests, the formation energies of CoSb, Co₂P, Zr₂Co, HfCo₂, FeGe, FeSi and Cr₃Si lay about 0.1 to 0.2 eV per atom above measured ones, but those of Pt's alloys with Cr or Fe (CrPt₃, FePt, FePt₃ and Fe₃Pt) lay about as far below."], "caution": "Some of these results are doubtful; see the notes after them.", "structure": {"cell": {"a": 7.643}, "sites": [["Hf", "8c", 0.25, 0.25, 0.25], ["Co", "2a", 0, 0, 0], ["Co", "12d", 0.25, 0, 0.5], ["Si", "12e", 0.3255, 0, 0]], "relaxed_in": "r²SCAN", "before_relaxation": {"source": "a calculated one from the Open Quantum Materials Database", "space_group": "Im-3m", "cell": {"a": 7.677}, "sites": [["Hf", "8c", 0.25, 0.25, 0.25], ["Co", "2a", 0, 0, 0], ["Co", "12d", 0.25, 0, 0.5], ["Si", "12e", 0.3241, 0, 0]]}}, "values": {"formation_energy_eV_per_atom": -0.712, "energy_above_hull_meV_per_atom": 0, "cohesive_energy_eV_per_atom": 5.8, "band_gap_eV": 0.0, "states_at_fermi_level_per_eV_per_atom": 0.35, "unenhanced_sommerfeld_coefficient_mJ_per_K2_per_mol_of_atoms": 0.83, "density_g_per_cm3": 9.63, "volume_Å3_per_atom": 13.13, "magnetic_order": "ferromagnetic", "kind_of_order_is_decided_in_this_method": true, "net_moment_μB_per_formula_unit": 0.85, "formation_energy_with_spin_orbit_eV_per_atom": -0.714, "band_gap_with_spin_orbit_eV": 0.0, "states_at_fermi_level_with_spin_orbit_per_eV_per_atom": 0.36, "dimensions_of_bonding": 3, "is_polar": false, "nearest_neighbours_Å": {"Co–Si": 2.33, "Hf–Co": 2.7}, "neighbours": {"Hf": "8 Co (6 at 2.70 and 2 at 3.31 Å) and 6 Si at 2.76 Å", "Co1": "6 Si at 2.49 Å and 8 Hf at 3.31 Å", "Co2": "4 Si at 2.33 Å, 4 Hf at 2.70 Å and 4 Co at 2.70 Å [distorted cuboctahedron]", "Si": "5 Co (4 at 2.33 and 1 at 2.49 Å), 1 Si at 2.67 Å and 4 Hf at 2.76 Å"}, "shortest_distances_of_other_pairs_Å": {"Hf–Hf": 3.82}, "lowest_mixture_of_other_formulas": [{"formula": "HfCo2Si2", "space_group": "I4/mmm", "share_of_atoms": 0.556, "formation_energy_eV_per_atom": -0.689, "structure_is_from": "the Materials Project"}, {"formula": "HfCoSi", "space_group": "Pnma", "share_of_atoms": 0.255, "formation_energy_eV_per_atom": -0.804, "structure_is_from": "the Materials Project"}, {"formula": "Hf6Co16Si7", "space_group": "Fm-3m", "share_of_atoms": 0.19, "formation_energy_eV_per_atom": -0.605, "structure_is_from": "the Materials Project"}], "energy_above_that_mixture_meV_per_atom": -10}, "notes_on_the_results": {"notes": ["The relaxed crystal is itself among the listed phases, one built by analogy with a form of Hf₄Co₇Ge₆.", "DFT often gives a metal weak moments that the real one lacks, so this one's may not be real."]}, "run_times": {"relaxation_and_ground_state": ["The learned potential PET-OMat, first guess at the structure, which DFT may not use (17 atoms): 14 s on 4 vCPUs (AMD EPYC).", "r²SCAN single point, 4 runs (17 atoms): from 11 s (6×6×6 k-mesh, light settings) to 38 s (256 k-points, spin-polarised, light settings) on 4 vCPUs (Intel Xeon), summing to 96 s.", "r²SCAN single point, 5 runs (spin-polarised): from 11 s (34 atoms, 108 k-points, light settings) to 4.2 min (68 atoms, 64 k-points, light settings) on 16 vCPUs, summing to 7.1 min.", "r²SCAN relaxation (17 atoms, 6×6×6 k-mesh, spin-polarised, 4 steps): 16 s on 16 vCPUs (AMD EPYC).", "r²SCAN single point with band energies, 3 runs (17 atoms, 8×8×8 k-mesh, spin-polarised): from 11 s (bands at 9 k-points) to 18 s (bands at 50 k-points) on 16 vCPUs (AMD EPYC), summing to 43 s.", "r²SCAN single point with density of states (17 atoms, 5×5×5 k-mesh, 10×10×10 k-mesh for the density of states, spin-polarised): 13 s on 16 vCPUs (AMD EPYC).", "r²SCAN+SOC single point with density of states (17 atoms, 5×5×5 k-mesh, 10×10×10 k-mesh for the density of states): 1.9 min on 16 vCPUs (Intel Xeon).", "Together these used 2.8 vCPU-hours."]}}